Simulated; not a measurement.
{"formula": "Ag9ZnIn2", "space_group": "P4/mmm", "property": "phonon-limited electrical resistivity", "method": {"name": "Harmonic phonons and their coupling to the electrons by linear response in r²SCAN, without spin–orbit coupling, and then the Boltzmann equation, whose result our own script scales to the converged plasma energy", "program": "dft", "known_error": "In our tests it gave 0.35 to 1.6 times the measured resistivities of 37 compounds, and typically 0.85 times."}, "notes": ["The mesh of phonons stands for a supercell 12 Å wide. The electrons' smearing of 0.4 eV, with which the phonons were calculated, can hide a weak charge-density wave. For the sums over the Fermi surface, the phonons and their coupling were interpolated onto a much denser mesh.", "The resistivity that is given without an axis is the inverse of the conductivity's mean over directions, the mean free path is a mean too, and the plasma energy a root mean square.", "In our tests on 20 superconductors, λ in r²SCAN was typically 1.5 times the value inferred from experiment."], "caution": "Some of these results are doubtful; see the notes after them.", "values": {"resistivity_300K_microohm_cm": 6.9, "resistivity_by_axis_300K_microohm_cm": {"a": 6.4, "c": 8.3}, "resistivity_rise_300K_percent_per_K": 0.34, "resistivity_77K_microohm_cm": 1.5, "resistivity_of_8nm_wire_along_best_of_three_axes_300K_microohm_cm": 17, "current_weighted_mean_free_path_300K_nm": 16, "drude_lifetime_300K_fs": 12, "electronic_thermal_conductivity_by_wiedemann_franz_300K_W_per_m_K": 110, "plasma_energy_eV": 7.6, "plasma_energy_by_axis_eV": {"a": 8.0, "c": 7.0}, "root_mean_square_fermi_speed_1e6_m_per_s": 1.2, "states_of_both_spins_at_fermi_level_per_eV_per_atom": 0.27, "electron_phonon_coupling_lambda": 0.34, "transport_electron_phonon_coupling": 0.35, "phonon_energy_below_which_half_of_the_transport_coupling_lies_meV": 9.1, "phonon_energy_below_which_half_of_the_resistivity_at_77K_lies_meV": 8.7}, "structure": {"cell": {"a": 4.171, "c": 12.234}, "sites": [["Ag", "1a", 0, 0, 0], ["Ag", "2e", 0, 0.5, 0.5], ["Ag", "2g", 0, 0, 0.3277], ["Ag", "4i", 0, 0.5, 0.1569], ["Zn", "1c", 0.5, 0.5, 0], ["In", "2h", 0.5, 0.5, 0.3289]], "relaxed_in": "r²SCAN", "starting_structure": "a calculated one from the Alexandria database"}, "ground_state": {"method": "r²SCAN", "program": "dft", "energy_above_hull_meV_per_atom": 17, "magnetic_order": "none"}, "notes_on_the_results": {"notes": ["In μΩ cm, the resistivity is 1207 times the transport coupling, λ_tr, over the square of the plasma energy in eV, times 0.99 for how fully 300 K excites the phonons, and times 0.97 for the rest: the current favours the states that scatter least, and the bands change within kT of the Fermi level. The rise with temperature and the value at 77 K are by Ziman's formula, which at 77 K lay 10 to 80% above the full Boltzmann equation in our tests.", "The wire is a square one along a, the best of three directions at right angles, whose walls scatter every electron diffusely. Wires in other directions may differ: in our two tests on cubic metals, they gave up to 7% more in NiAl, and about twice as much in ReO₃.", "The mean free path isn't scaled to the converged plasma energy, and its convergence with the mesh for the Fermi surface wasn't checked. With an eighth of the points on the mesh for the Fermi surface, the resistivity comes out within 1%, and the wire's differs by under 1%. The full mesh's density of states is within 3% of the converged one. The phonons' own mesh wasn't refined. The phonons were calculated directly at none of the wavevectors that would double the primitive cell, so an instability there could be missed."]}, "run_times": {"this_property": ["r²SCAN single point, 2 runs (12 atoms): 6 s (50 k-points) and 14 s (432 k-points) on 4 vCPUs (AMD EPYC).", "r²SCAN relaxation (12 atoms, 243 k-points, 5 steps): 9 s on 16 vCPUs (Intel Xeon).", "r²SCAN DFPT electron–phonon coupling with its ground state, Boltzmann resistivity and Eliashberg equations (12 atoms, 243 k-points, 9-point q-mesh, 4,608-point fine k- and q-mesh): 21 min on 60 vCPUs (Intel Xeon).", "Together these used 21 vCPU-hours."]}}